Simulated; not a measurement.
{"formula": "Ba2Zr2Si3O12", "space_group": "P2_13", "property": "effective masses", "method": {"name": "r²SCAN without spin–orbit coupling or phonons, as the bare bands' conductivity masses, averaged over each edge's carriers at 300 K", "program": "The DFT code and BoltzTraP2 26.3.1", "known_error": "We have no test on bands as narrow as its holes', whose masses depend strongly on the functional, and whose real carriers often hop as small polarons, while in our tests the electrons' masses of 12 semiconductors were 8% off HSE06's."}, "notes": ["The distance to the next band is the least at one k-point, among the states within 0.1 eV of the edge.", "A density-of-states mass gives the effective density of states at 300 K, and can lie under the conductivity mass where a band isn't parabolic.", "Coordinates of k are in the reciprocal axes of the conventional cell.", "The remaining notes are on the crystal's structure and ground state.", "The gap in r²SCAN is typically 20 to 30% too narrow, by our tests."], "caution": "Some of these results are doubtful; see the notes after them.", "values": {"electron_mass_mₑ": 1.8, "electron_density_of_states_mass_mₑ": 1.4, "effective_density_of_conduction_states_at_300_K_per_cm3": 4.1e+19, "conduction_bottom_at": "Γ", "distance_to_the_next_conduction_band_eV": 0.12, "hole_mass_mₑ": 18, "hole_density_of_states_mass_mₑ": 17, "effective_density_of_valence_states_at_300_K_per_cm3": 1.7e+21, "valence_top_at": "near k = (0.17, 0, 0)", "distance_to_the_next_valence_band_eV": 0.0}, "structure": {"cell": {"a": 10.332}, "sites": [["Ba", "4a", 0.0508, 0.0508, 0.0508], ["Ba", "4a", 0.8206, 0.8206, 0.8206], ["Zr", "4a", 0.3353, 0.3353, 0.3353], ["Zr", "4a", 0.6045, 0.6045, 0.6045], ["Si", "12b", 0.0234, 0.211, 0.378], ["O", "12b", 0.0148, 0.5488, 0.7661], ["O", "12b", 0.0157, 0.0639, 0.3211], ["O", "12b", 0.0535, 0.807, 0.2214], ["O", "12b", 0.0952, 0.8283, 0.7492]], "relaxed_in": "r²SCAN", "starting_structure": "a calculated one from the Materials Project"}, "ground_state": {"method": "r²SCAN", "program": "dft", "energy_above_hull_meV_per_atom": 23, "magnetic_order": "none"}, "notes_on_the_results": {"notes": ["A check of the slopes at some points suggests that the interpolation makes the holes about 13% too heavy."]}, "run_times": {"this_property": ["r²SCAN single point with band energies, 8 runs (76 atoms, 3×3×3 k-mesh): from 23 s (bands at 1 k-point) to 8.0 min (bands at 160 k-points) on 16 vCPUs, summing to 31 min.", "BoltzTraP2, band interpolation and Boltzmann transport (76 atoms, 32 bands, 85 irreducible k-points): 3 s on 4 vCPUs (AMD EPYC).", "Together these used 8.2 vCPU-hours."]}}